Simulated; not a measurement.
{"formula": "Pd6ZnSb", "space_group": "P4/mmm", "property": "relaxed structure and formation energy", "method": {"name": "r²SCAN", "program": "dft", "known_error": "On alloys and other crystals with few anions or none in our tests, it missed measured formation enthalpies by 0.05 eV per atom and volumes by 1.5% on average. Its competing phases and elements may have used any of our builds. Put on one zero, their energies agreed within 0.13 meV per atom in nine of ten, but about one magnetic run in fifty ended in another state."}, "notes": ["A learned potential took the relaxation's first steps, and DFT finished it. No distortion of lower symmetry was looked for, except any that an order of spins or orbitals brings, so the crystal may be unstable against one.", "The values with spin–orbit coupling rest on a further run, with no atom moved. All the others leave it out.", "The hull is built from a list of measured and predicted phases of these elements, in the same method. Most of those were relaxed by a learned potential and then loosely by DFT, which in a few left the potential's cell as it was.", "In our tests the cohesive energies of 22 transition metals missed by 0.4 eV per atom on average, and a compound carries its elements' errors in proportion.", "The states at the Fermi level are averaged over about 0.1 eV.", "A label such as Pd1 counts that element's sites, in the structure's order.", "The formation energy is relative to fcc Pd (ferromagnetic in r²SCAN, unlike the real metal; the moments lower that metal by about 10 meV per Pd atom), hcp Zn and rhombohedral Sb.", "Our list of phases has no other structure of this formula, so none was compared."], "structure": {"cell": {"a": 5.552, "c": 3.988}, "sites": [["Pd", "2e", 0, 0.5, 0.5], ["Pd", "4j", 0.2459, 0.2459, 0], ["Zn", "1b", 0, 0, 0.5], ["Sb", "1d", 0.5, 0.5, 0.5]], "relaxed_in": "r²SCAN", "before_relaxation": {"source": "a calculated one from the Alexandria database", "space_group": "P4/mmm", "cell": {"a": 5.6, "c": 4.025}, "sites": [["Pd", "2e", 0, 0.5, 0.5], ["Pd", "4j", 0.2464, 0.2464, 0], ["Zn", "1b", 0, 0, 0.5], ["Sb", "1d", 0.5, 0.5, 0.5]]}}, "values": {"formation_energy_eV_per_atom": -0.373, "energy_above_hull_meV_per_atom": 32, "cohesive_energy_eV_per_atom": 3.95, "band_gap_eV": 0.0, "states_at_fermi_level_per_eV_per_atom": 0.64, "unenhanced_sommerfeld_coefficient_mJ_per_K2_per_mol_of_atoms": 1.52, "density_g_per_cm3": 11.16, "volume_Å3_per_atom": 15.36, "magnetic_order": "none", "formation_energy_with_spin_orbit_eV_per_atom": -0.368, "band_gap_with_spin_orbit_eV": 0.0, "states_at_fermi_level_with_spin_orbit_per_eV_per_atom": 0.65, "dimensions_of_bonding": 3, "is_polar": false, "nearest_neighbours_Å": {"Pd–Pd": 2.73, "Pd–Sb": 2.78, "Pd–Zn": 2.78}, "neighbours": {"Pd1": "2 Zn at 2.78 Å, 2 Sb at 2.78 Å and 8 Pd at 2.80 Å [cuboctahedron]", "Pd2": "8 Pd (2 at 2.73, 4 at 2.80 and 2 at 2.82 Å), 2 Zn at 2.78 Å and 2 Sb at 2.82 Å [cuboctahedron]", "Zn": "12 Pd at 2.78 Å [cuboctahedron]", "Sb": "12 Pd (4 at 2.78 and 8 at 2.82 Å) [cuboctahedron]"}, "shortest_distances_of_other_pairs_Å": {"Zn–Sb": 3.93, "Zn–Zn": 3.99, "Sb–Sb": 3.99}, "lowest_mixture_of_other_formulas": [{"formula": "Pd5Sb", "space_group": "C2/m", "share_of_atoms": 0.4, "formation_energy_eV_per_atom": -0.315, "structure_is_by_analogy": true}, {"formula": "Pd2Zn", "space_group": "Pnma", "share_of_atoms": 0.375, "formation_energy_eV_per_atom": -0.48, "structure_is_from": "the Materials Project"}, {"formula": "Pd20Sb7", "space_group": "R-3", "share_of_atoms": 0.225, "formation_energy_eV_per_atom": -0.439, "structure_is_from": "the Materials Project"}], "energy_above_that_mixture_meV_per_atom": 32}, "notes_on_the_results": {"notes": ["The relaxed crystal is itself among the listed phases, one from Alexandria.", "No lower state came from starting with parallel spins."]}, "run_times": {"relaxation_and_ground_state": ["The learned potential PET-MAD, first guess at the structure, which DFT may not use (8 atoms): 11 s on 4 vCPUs (Intel Xeon).", "r²SCAN single point, 5 runs (8 atoms): from 8 s (250 k-points, light settings) to 18 s (700 k-points) on 4 vCPUs (Intel Xeon), summing to 66 s.", "r²SCAN relaxation (8 atoms, 300 k-points, 6 steps): 21 s on 4 vCPUs (Intel Xeon).", "r²SCAN single point with band energies (8 atoms, 350 k-points, bands at 181 k-points): 19 s on 4 vCPUs (Intel Xeon).", "r²SCAN single point with density of states (8 atoms, 250 k-points, 2,000-point k-mesh for the density of states): 29 s on 4 vCPUs (Intel Xeon).", "r²SCAN+SOC single point with density of states (8 atoms, 250 k-points, 2,000-point k-mesh for the density of states): 28 s on 16 vCPUs (AMD EPYC).", "Together these used 17 vCPU-minutes."]}}